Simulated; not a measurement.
{"formula": "Cu(BF4)F", "space_group": "P4/n", "property": "relaxed structure and formation energy", "method": {"name": "r²SCAN+U (U = 3 eV on Cu)", "program": "dft", "known_error": "On oxides, oxysalts and halides of mono- and divalent Cu in our tests, each left out of the fit of its elements' energies, it missed measured formation enthalpies by 0.02 eV per atom on average. Its competing phases and elements may have used any of our builds. Put on one zero, their energies agreed within 0.13 meV per atom in nine of ten, but about one magnetic run in fifty ended in another state."}, "notes": ["A learned potential took the relaxation's first steps, and DFT finished it. No distortion of lower symmetry was looked for, except any that an order of spins or orbitals brings, so the crystal may be unstable against one.", "The hull is built from a list of measured and predicted phases of these elements, in the same method. Most of those were relaxed by a learned potential and then loosely by DFT, which in a few left the potential's cell as it was.", "The energies of the metals with a U, and of O₂, F₂ and Cl₂, each have a shift that is fitted to measured formation enthalpies.", "A label such as F1 counts that element's sites, in the structure's order.", "The formation energy is relative to Cu's fitted energy, α-rhombohedral B and F₂'s fitted energy.", "Its gap is called direct or indirect in the zone of the magnetic cell, which is twice as large as the crystal's primitive cell and folds its bands.", "In our tests on five chlorides and bromides, the gap in r²SCAN with a U was up to 1.5 eV too narrow. We have tested no fluoride, whose gap may be several eV too narrow.", "r²SCAN+U can choose the wrong magnetic order, or give one to a crystal that really has none."], "caution": "Some of these results are doubtful; see the notes after them.", "structure": {"origin_choice": 2, "cell": {"a": 6.358, "c": 3.749}, "sites": [["Cu", "2c", 0.25, 0.25, 0.1995], ["B", "2a", 0.25, 0.75, 0], ["F", "2c", 0.25, 0.25, 0.6999], ["F", "8g", 0.0782, 0.69, 0.7889]], "relaxed_in": "r²SCAN+U (U = 3 eV on Cu)", "before_relaxation": {"source": "a guess, made by putting other elements into another crystal's structure, and relaxing or resizing it with learned potentials", "space_group": "P4/n", "origin_choice": 2, "cell": {"a": 6.358, "c": 3.695}, "sites": [["Cu", "2c", 0.25, 0.25, 0.1968], ["B", "2a", 0.25, 0.75, 0], ["F", "2c", 0.25, 0.25, 0.6981], ["F", "8g", 0.0775, 0.6905, 0.7859]]}}, "values": {"formation_energy_eV_per_atom": -2.556, "energy_above_hull_meV_per_atom": 11, "band_gap_eV": 3.34, "gap_is_direct": false, "least_direct_gap_eV": 3.37, "density_g_per_cm3": 3.71, "volume_Å3_per_atom": 10.83, "magnetic_order": "antiferromagnetic", "kind_of_order_is_decided_in_this_method": true, "net_moment_μB_per_formula_unit": 0.0, "dimensions_of_bonding": 3, "is_polar": false, "nearest_neighbours_Å": {"B–F": 1.4, "Cu–F": 1.87}, "neighbours": {"Cu": "6 F (1 at 1.87, 1 at 1.88 and 4 at 2.12 Å, the nearest two 180° apart) [CuF₆ octahedron, uneven bonds]", "B": "4 F at 1.40 Å", "F1": "2 Cu at 1.87 and 1.88 Å (180° apart)", "F2": "1 B at 1.40 Å and 1 Cu at 2.12 Å (B–F–Cu 135°)"}, "shortest_distances_of_other_pairs_Å": {"Cu–Cu": 3.75}, "lowest_mixture_of_other_formulas": [{"formula": "BF3", "space_group": "P2_1/c", "share_of_atoms": 0.571, "formation_energy_eV_per_atom": -3.014, "structure_is_from": "the Materials Project"}, {"formula": "CuF2", "space_group": "P2_1/c", "share_of_atoms": 0.429, "formation_energy_eV_per_atom": -1.878, "structure_is_from": "the Materials Project"}], "energy_above_that_mixture_meV_per_atom": -29}, "notes_on_the_results": {"notes": ["Through its 6 F, Cu shares corners with 2 Cu (Cu–F–Cu 180°) and 4 B. Through its 4 F, B shares corners with 4 Cu.", "The crystal lies 11 meV per atom above another structure of this formula, one from Alexandria in space group C2/c. That structure has a formation energy of −2.567 eV per atom and 12.2 Å³ per atom, and is listed with 14 atoms in its primitive cell. On its own mesh of k-points, that structure's gap is 3.5 eV in r²SCAN+U (a full calculation may find another magnetic order, and a gap that differs by about 1 eV).", "The relaxed crystal is itself among the listed phases, one built by analogy with a form of AgBF₅.", "Occupations of the d shells' natural orbitals, out of 1 for each spin, with U = 3 eV on Cu: Cu, majority 1.00, 0.99 × 3, 0.98 and minority 1.00 × 3, 0.99, 0.17.", "The electrons with a U may settle in several states, and this is the lowest that a search found in this cell."]}, "run_times": {"relaxation_and_ground_state": ["The learned potential PET-MAD, first guess at the structure, which DFT may not use (14 atoms): 15 s on 4 vCPUs (AMD EPYC).", "r²SCAN+U single point, 12 runs: from 6 s (14 atoms, 54 k-points, light settings) to 20 s (28 atoms, 3×3×3 k-mesh, spin-polarised, light settings) on 4 vCPUs (AMD EPYC), summing to 2.5 min.", "r²SCAN+U single point, 6 runs (spin-polarised): from 8 s (28 atoms, 32 k-points, light settings) to 22 s (28 atoms, 5×5×5 k-mesh) on 16 vCPUs (AMD EPYC), summing to 69 s.", "r²SCAN+U search for the lowest filling of the orbitals, 2 runs (spin-polarised, light settings): 11 s (28 atoms, 2×2×2 k-mesh) and 29 s (14 atoms, 16 k-points) on 4 vCPUs (AMD EPYC).", "r²SCAN+U relaxation (14 atoms, 72 k-points, spin-polarised, 7 steps): 13 s on 16 vCPUs (AMD EPYC).", "r²SCAN+U single point with band energies, 2 runs (28 atoms, 5×5×5 k-mesh, spin-polarised): 24 s (bands at 30 k-points) and 39 s (bands at 77 k-points) on 16 vCPUs.", "Together these used 53 vCPU-minutes."]}}